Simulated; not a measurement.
{"step": "Al(CH3)2* → Al(CH3)* + CH3*", "face": "Ni₂Al₃(10-11)", "about": "Part of a network of reactions for the thermal atomic layer deposition of Ni2Al3 on itself. The slab was cut from the crystal at rev-vdW-DF2's lattice (a = 4.023, c = 4.895 Å), and is 8.5 Å thick, with its lowest 56% of atoms held and Al outermost. In rev-vdW-DF2 it had the lowest surface energy of 27 endings of 9 low-index faces that aren't polar, each in its smallest cell, at chemical potentials midway between those of the film's equilibria with its two neighbouring solids. In rev-vdW-DF2's tests of this slab with Cl, CO and an adatom, a finer k-mesh than the energies' moved an energy of adsorption by up to 0.01 eV (0.9%), a wider cell (where the site was the same) by 0.01 eV (0.9%), and more held layers by 0.04 eV (2.9%), where the percentages are of those energies' mean size.", "method": "Plane-wave PAW DFT in our DFT code. rev-vdW-DF2 made the structures and vibrations, from starts that learned potentials proposed, and r²SCAN+rVV10, optB88-vdW and RPBE are single points on those structures. optB88-vdW is close kin to rev-vdW-DF2, so their agreement shows little, and RPBE has no dispersion, so it binds large fragments too weakly. A star marks what is adsorbed. Each fragment is alone in its cell on a clean face, where a film that grows is crowded and rough. Energies are electronic, with no zero-point energy unless they say so. The slab is Al60Ni30, with its lowest 50 atoms held, in a cell of 1.21 nm² by 27.5 Å, with a dipole correction. Its k-mesh is 2×2 shifted for structures and 3×3 for energies, which are extrapolated from a Gaussian smearing of 0.2 eV. Each energy had a search for lower electronic states. rev-vdW-DF2's also tested for a magnet, and the other methods have spin only where it found one. Wavenumbers are with the slab held still, so by the reduced mass the stretch of a bond to one of its atoms is too low, by up to about half where that atom is much the lighter. Reactants and products are each at their lowest found, and apart, from runs that aren't among those timed here. Atoms count as bonded within 1.22 times the sum of their covalent radii plus 0.1 Å, and hollows of different stacking aren't told apart.", "search": "The learned potential PET-MAD began 18 scans and 40 guesses with the bonds half made, and refined the lowest, which it also tried at 24 other places. Another learned potential climbed from 32 copies of the lowest tops. DFT tried 1 of the lowest paths, and a lower one may exist. Moves between sites and conformers are taken to be faster than the step. One calculator jumped between all these structures, which is the likely cause of any warning on its trajectory's energy.", "known_errors": ["Against 15 barriers of small molecules on Ru, Rh, Ir and NiAl, derived from measurements (three are those of functionals that match molecular beams, one of them RPBE), the mean absolute error was 0.41 eV (46% of the mean size) in rev-vdW-DF2, 0.50 (55%) in r²SCAN+rVV10, 0.35 (39%) in optB88-vdW and 0.16 (18%) in RPBE. On average rev-vdW-DF2 put the 7 from the gas 0.56 eV (77%) too low, the 5 splittings on the surface 0.29 eV (31%) too low and the 3 recombinations 0.28 eV (22%) too high. In rev-vdW-DF2, 29 differences between them of over 0.2 eV (0.87 on average) were 58% off, and 86% had the right sign. So rev-vdW-DF2 missed our pass mark (0.2 eV and 25%, with differences under 50% off and 85% right in sign). RPBE met it. Trends between faces are barely tested. No measured case had a halogen, a precursor or a large ligand, or was on Mo or a silicide.", "In all 26 whole reactions that were checked against tabulated enthalpies (of metal halides, carbonyls and RuO₄), all four methods put the way from the gaseous precursor to the film too far uphill, by a mean 1.6 to 1.9 eV a molecule (47% to 57% of the mean size). Their spread doesn't show this error, and how it's shared among the steps is unknown.", "A random 162 steps were searched again on PET-MAD alone, about three times as hard and from another seed. In rev-vdW-DF2 its top was over 0.1 eV lower (about 14% of a typical barrier) in 24, and that much higher in 11. Only 10 of the lower ones were converged saddles that lead to the products, and those were at most 0.5 eV lower.", "As a test of the program alone, VASP made r²SCAN+rVV10 single points on the same structures for 1099 steps of smaller fragments without spin. Its barriers differed from our DFT code's by a mean 0.004 eV (0.6% of their mean size), and by at most 0.03."], "outcome": "The top is a saddle that was converged on DFT's forces, with a negative curvature along its mode. DFT relaxations from its two sides gave the structures before and after it. Those could stop at 0.05 eV/Å, so either may be a shelf and no true minimum.", "top_above_the_reactants_eV": {"rev-vdW-DF2": 0.01, "r²SCAN+rVV10": 0.06, "optB88-vdW": 0.0, "RPBE": 0.0, "range": "0.06 eV, of values near zero (0.06 eV without RPBE)"}, "reaction_energy_eV": {"rev-vdW-DF2": -0.64, "r²SCAN+rVV10": -0.61, "optB88-vdW": -0.7, "RPBE": -0.75, "range": "0.14 eV, 21% of their mean size (0.09 eV without RPBE)", "signs": "agree"}, "rates": {"about": "By transition-state theory, at kT/h over the highest in free energy of the top and the two sides, with no tunnelling, diffusion or count of equivalent paths. Where two fragments meet, a constant is per site, and is to be multiplied by both coverages. The adsorbate's atoms vibrate harmonically on a rigid slab, with imaginary modes and those under 50 cm⁻¹ raised to that, which understates the entropy of what is loosely bound.", "°C": [200, 300, 400], "forward": {"rev-vdW-DF2_zero_point_change_to_the_top_eV": -0.01, "rev-vdW-DF2_prefactor_over_the_top_at_300_°C_per_s": "5.9e+12", "log10_rate_constant_per_s": {"rev-vdW-DF2": [12.8, 12.8, 12.8], "r²SCAN+rVV10": [12.3, 12.4, 12.5], "optB88-vdW": [12.9, 12.9, 12.9], "RPBE": [12.8, 12.8, 12.9], "range": [0.6, 0.5, 0.4], "range_without_RPBE": [0.6, 0.5, 0.4]}}, "backward": {"rev-vdW-DF2_zero_point_change_to_the_top_eV": -0.01, "rev-vdW-DF2_prefactor_over_the_top_at_300_°C_per_s": "1.2e+12", "log10_rate_constant_per_s": {"rev-vdW-DF2": [5.2, 6.4, 7.3], "r²SCAN+rVV10": [5.1, 6.4, 7.2], "optB88-vdW": [4.7, 6.0, 6.9], "RPBE": [4.1, 5.5, 6.5], "range": [1.1, 0.9, 0.8], "range_without_RPBE": [0.5, 0.4, 0.4]}}}, "in_rev-vdW-DF2": {"apart": {"Al(CH3)2*": "Al to 4 Al; C to 1 Al", "Al(CH3)*": "Al to 4 Al", "CH3*": "C to 1 Al"}, "along_the_path": {"before": {"eV_against_the_top_on_the_structures_mesh": -0.02, "parting_Al1–C6_Å": 2.17, "bonded": "Al to 4 Al; C to 1 Al"}, "top": {"eV_against_the_top_on_the_structures_mesh": 0.0, "parting_Al1–C6_Å": 2.41, "bonded": "Al to 4 Al; C to 1 Al"}, "after": {"eV_against_the_top_on_the_structures_mesh": -0.1, "parting_Al1–C6_Å": 3.11, "bonded": "Al to 4 Al; C to 1 Al"}}, "at_the_top": {"bonds_to_the_slab_Å": {"Al1–Al(s)": [2.67, 2.67, 2.68, 2.69], "C6–Al(s)": [2.11]}, "own_bonds_Å": {"Al1–C2": 1.97, "C2–H3": 1.1, "C2–H4": 1.1, "C2–H5": 1.1, "Al1–C6": 2.41, "C6–H7": 1.1, "C6–H8": 1.1, "C6–H9": 1.11}, "bader_charge_e": -0.49, "bader_charges_e": {"Al1": 1.03, "C2": -0.7, "H3": -0.0, "H4": -0.0, "H5": -0.0, "C6": -0.84, "H7": 0.01, "H8": 0.01, "H9": 0.01}, "work_function_eV": {"clean": 3.87, "with_it": 3.96}, "largest_move_of_a_slab_atom_Å": 0.41, "wavenumbers_cm-1": "22i 50 74 113 129 136 149 178 232 379 507 615 631 643 662 1164 1169 1379 1385 1398 1403 2892 2932 2956 3003 3009 3013", "structure_Å": "Al1 0.00 0.00 1.93; C2 -0.26 -0.37 3.85; H3 -0.71 0.49 4.38; H4 0.69 -0.62 4.35; H5 -0.93 -1.24 3.98; C6 1.23 2.04 2.33; H7 0.36 2.45 2.87; H8 1.77 1.34 2.99; H9 1.93 2.88 2.19; Al(s) -1.64 1.00 0.06; Al(s) 1.67 -0.98 0.06; Al(s) 1.06 1.77 0.24; Al(s) -0.97 -1.66 0.08"}}, "run_times": ["a search for a fragment's poses with the learned potential PET-MAD (99 atoms): 460 s on 16 vCPUs (Intel Xeon).", "a search for a step's saddles with the learned potential PET-MAD (99 atoms): 954 s on 16 vCPUs (Intel Xeon).", "rev-vdW-DF2 search for a saddle and its ends in our DFT code, with the learned potential PET-MAD choosing the steps (99 atoms): 468 s on 16 vCPUs (Intel Xeon).", "rev-vdW-DF2 relaxation of a slab in our DFT code (90 atoms): 31 s on 16 vCPUs (AMD EPYC).", "rev-vdW-DF2 single point on a slab in our DFT code, with a search for lower electronic states, 3 runs (90 to 99 atoms): 22 to 587 s each on 16 vCPUs (AMD EPYC, Intel Xeon).", "r²SCAN+rVV10 single point on a slab in our DFT code, with a search for lower electronic states, 2 runs (90 to 99 atoms): 209 to 234 s each on 16 vCPUs (AMD EPYC, Intel Xeon).", "optB88-vdW single point on a slab in our DFT code, with a search for lower electronic states, 2 runs (90 to 99 atoms): 48 to 123 s each on 16 vCPUs (AMD EPYC, Intel Xeon).", "RPBE single point on a slab in our DFT code, with a search for lower electronic states, 2 runs (90 to 99 atoms): 95 to 205 s each on 16 vCPUs (Intel Xeon).", "searches for saddles and their ends with a learned potential, and not DFT (99 atoms): 27 s on one shared H100.", "rev-vdW-DF2 force constants of an adsorbate by finite differences in our DFT code, 2 runs (99 atoms): 405 to 591 s each on 16 vCPUs (AMD EPYC, Intel Xeon)."]}